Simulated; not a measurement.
{"formula": "YTe2", "space_group": "P4/nmm", "property": "surface energy and work function", "of": {"face": "(0 0 1)", "termination": "half a plane of Te, with Y at 2.40 Å beneath it as cut"}, "method": {"name": "r²SCAN+rVV10 on a slab", "program": "dft", "known_error": "In our r²SCAN tests, work functions were 0.2 eV too low on average and up to 0.7 (37 faces of 16 crystals), and five elements' mean surface energies within 21% of measurement; compounds' are untested."}, "notes": ["The surface stress is rough: in our test on one face of a metal, it went from 0.8 to 1.9 N/m with the mesh and the thickness.", "The cut leaves half of one plane on each side, and a face that ends in a whole plane can have very different values.", "The cut breaks 20.4 Y–Te (3.26 Å) and 10.2 Te–Te (3.13 Å) bonds per nm², for the two new faces together.", "The slab is bare and stoichiometric. A learned potential (PET-OMat) chose its cut and starting positions, from which r²SCAN+rVV10 relaxed it. A reconstruction may have been missed, and no other thickness was tried.", "The values leave out spin–orbit coupling.", "The remaining notes are on the crystal's structure and ground state.", "A real form can lie above another if it is made at high pressure or temperature. DFT can also misrank two forms, as r²SCAN puts rutile above anatase, and hcp Co above bcc."], "caution": "Some of these results are doubtful; see the notes after them.", "structure": {"origin_choice": 2, "cell": {"a": 4.429, "c": 8.847}, "sites": [["Y", "2c", 0.25, 0.25, 0.271], ["Te", "2a", 0.75, 0.25, 0], ["Te", "2c", 0.25, 0.25, 0.6286]], "relaxed_in": "r²SCAN+rVV10", "starting_structure": "a calculated one from the Materials Project", "slab": {"atoms": 24, "thickness_A": 17.7, "surface_cell": {"a": 6.26, "b": 6.26, "gamma": 90.0}}}, "values": {"surface_energy_J_per_m2": 0.5, "work_function_eV": 5.75, "tensile_surface_stress_averaged_over_directions_N_per_m": 2.6, "outer_atoms_move_out_from_slab_middle_A": {"Te": -0.06}}, "ground_state": {"method": "r²SCAN+rVV10", "program": "dft", "energy_above_hull_meV_per_atom": 40, "magnetic_order": "none"}, "notes_on_the_results": {"notes": ["The final run, on a finer mesh than the relaxation's, leaves forces of up to 0.15 eV/Å, so the moves are rough.", "Another cut of this face gives 0.58 J/m².", "The remaining notes are on the crystal's structure and ground state.", "Another structure of this formula, one from Alexandria in space group Immm, lies 19 meV per atom below the crystal."]}, "run_times": {"this_property": ["The learned potential PET-OMat, first guess at the structure, which DFT may not use (6 atoms): 11 s on 4 vCPUs (Intel Xeon).", "The learned potential PET-OMat, screening and relaxations of candidate slabs, 3 runs (at most 112 atoms): from 30 s (1 face) to 2.9 min (12 faces) on 16 vCPUs (AMD EPYC), summing to 4.2 min.", "r²SCAN+rVV10 relaxation in a fixed cell, 5 runs (cell with vacuum): from 12 s (12 atoms, 81 k-points, 4 steps) to 2.1 min (48 atoms, 20 k-points, 6 steps) on 16 vCPUs (AMD EPYC), summing to 4.5 min.", "r²SCAN+rVV10 single point, 10 runs: from 7 s (6 atoms, 1,352 k-points) to 1.9 min (48 atoms, 42 k-points, cell with vacuum) on 16 vCPUs (AMD EPYC), summing to 5.5 min.", "r²SCAN+rVV10 single point with band energies (48 atoms, 42 k-points, bands at 17 k-points, cell with vacuum): 2.9 min on 16 vCPUs (AMD EPYC).", "Together these used 4.6 vCPU-hours.", "These runs were for 5 cuts of its faces together."]}}